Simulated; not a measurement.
{"formula": "KCdPuTe3", "space_group": "Cmcm", "property": "Bader charges", "method": {"name": "r²SCAN+rVV10, with Bader's analysis of the density", "program": "our DFT code", "known_error": "In our tests on over 100 crystals, our DFT code's and VASP's mean charges of an element differed by 0.01 e in the median, and by about 0.3 e at most, in perchlorates, where our DFT code's match a calculation with all the electrons."}, "notes": ["A Bader charge is not an oxidation state: in a salt it's usually smaller, and in an alloy it also counts how the atoms share the space.", "Our own script averages the atoms' charges, and gives any maximum of the density on a bond between two like atoms of a non-metal or metalloid to those atoms.", "The values leave out spin–orbit coupling.", "The remaining notes are on the crystal's structure and ground state.", "A partly filled 5f shell has several states in r²SCAN, and a calculation can end in one that is up to 0.1 eV per atom above the lowest, with another gap and another ranking of the magnetic orders.", "r²SCAN+rVV10 can choose the wrong magnetic order, or give one to a crystal that really has none."], "caution": "The crystal's structure or ground state is in some doubt; see the notes after the results.", "structure": {"cell": {"a": 4.529, "b": 15.479, "c": 11.875}, "sites": [["K", "4c", 0, 0.2455, 0.25], ["Cd", "4c", 0, 0.5356, 0.25], ["Pu", "4a", 0, 0, 0], ["Te", "4c", 0, 0.9216, 0.25], ["Te", "8f", 0, 0.3642, 0.5546]], "relaxed_in": "r²SCAN+rVV10", "starting_structure": "a calculated one from the Alexandria database"}, "values": {"mean_charges_e": {"K": 0.82, "Cd": 0.45, "Pu": 1.59, "Te": -0.95}, "mean_basin_volumes_Å3": {"K": 22.9, "Cd": 22.3, "Pu": 23.2, "Te": 46.6}}, "ground_state": {"method": "r²SCAN+rVV10", "program": "our DFT code", "energy_above_hull_meV_per_atom": 4, "magnetic_order": "ferromagnetic", "kind_of_order_is_decided_in_this_method": false}, "notes_on_the_results": {"notes": ["The remaining notes are on the crystal's structure and ground state.", "The ground state's moments on plutonium are the spins alone, without the orbital moments that spin–orbit coupling brings. The real moments on plutonium, and their order, may be quite different, or they may vanish.", "The magnetic order is undecided, since the lowest states are too close to rank with confidence.", "The gap depends on the order: in r²SCAN+rVV10 and on the same k-points, another state, with opposed spins and no net moment, has a gap that is 0.10 eV wider.", "In r²SCAN+rVV10, a gap as narrow as this crystal's is often half the real one, or less."]}, "run_times": {"this_property": ["Our DFT code, r²SCAN+rVV10 single point with Bader charges (12 atoms, 96 k-points, spin-polarised): 84 s on 16 vCPUs (Intel Xeon)."]}}